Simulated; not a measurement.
{"formula": "NaGaCl3", "space_group": "P2_1/m", "property": "electric field gradients and quadrupole couplings", "method": {"name": "r²SCAN+rVV10", "program": "dft", "known_error": "In our tests on 74 crystals, 83 quadrupole couplings of various elements lay typically 10% from the measured ones, and within 25% four times in five, though small ones can be far off."}, "notes": ["The gradients are for atoms at rest. Vzz is the tensor's principal value of largest size. A coupling is the size of eQVzz/h, for the isotope's tabulated quadrupole moment Q (Stone, IAEA, INDC(NDS)-0833, 2021). A site's number counts its element's sites in the structure's order.", "The remaining notes are on the crystal's structure and ground state.", "The gap of a halide in r²SCAN+rVV10 is typically 25 to 35% too narrow, by our tests."], "caution": "The crystal's structure or ground state is in some doubt; see the notes after the results.", "structure": {"cell": {"a": 6.214, "b": 10.373, "c": 7.995, "beta": 91.28}, "sites": [["Na", "2a", 0, 0, 0], ["Na", "2d", 0.5, 0, 0.5], ["Ga", "2e", 0.0296, 0.25, 0.5417], ["Ga", "2e", 0.155, 0.25, 0.26], ["Cl", "2e", 0.6725, 0.25, 0.5754], ["Cl", "2e", 0.8841, 0.25, 0.0685], ["Cl", "4f", 0.1512, 0.0775, 0.6868], ["Cl", "4f", 0.3553, 0.081, 0.185]], "relaxed_in": "r²SCAN+rVV10", "starting_structure": "a guess, made by putting other elements into another crystal's structure, and relaxing or resizing it with learned potentials"}, "values": {"sites": {"Na1": {"Vzz_1e21_V_per_m2": 0.38, "asymmetry": 0.53, "isotope": "23Na", "quadrupole_coupling_size_MHz": 0.944, "highest_NQR_line_MHz": 0.494}, "Na2": {"Vzz_1e21_V_per_m2": -0.46, "asymmetry": 0.36, "isotope": "23Na", "quadrupole_coupling_size_MHz": 1.15, "highest_NQR_line_MHz": 0.585}, "Ga1": {"Vzz_1e21_V_per_m2": -9.69, "asymmetry": 0.04, "isotope": "69Ga", "quadrupole_coupling_size_MHz": 40.1, "highest_NQR_line_MHz": 20.0}, "Ga2": {"Vzz_1e21_V_per_m2": -9.96, "asymmetry": 0.04, "isotope": "69Ga", "quadrupole_coupling_size_MHz": 41.2, "highest_NQR_line_MHz": 20.6}, "Cl1": {"Vzz_1e21_V_per_m2": 14.7, "asymmetry": 0.26, "Vzz_axis": "towards a neighbouring Ga", "isotope": "35Cl", "quadrupole_coupling_size_MHz": 29.0, "highest_NQR_line_MHz": 14.6}, "Cl2": {"Vzz_1e21_V_per_m2": 13.5, "asymmetry": 0.39, "Vzz_axis": "towards a neighbouring Ga", "isotope": "35Cl", "quadrupole_coupling_size_MHz": 26.6, "highest_NQR_line_MHz": 13.7}, "Cl3": {"Vzz_1e21_V_per_m2": 14.0, "asymmetry": 0.27, "Vzz_axis": "towards a neighbouring Ga", "isotope": "35Cl", "quadrupole_coupling_size_MHz": 27.6, "highest_NQR_line_MHz": 13.9}, "Cl4": {"Vzz_1e21_V_per_m2": 13.9, "asymmetry": 0.32, "Vzz_axis": "towards a neighbouring Ga", "isotope": "35Cl", "quadrupole_coupling_size_MHz": 27.4, "highest_NQR_line_MHz": 13.9}}}, "ground_state": {"method": "r²SCAN+rVV10", "program": "dft", "energy_above_hull_meV_per_atom": 0, "magnetic_order": "none"}, "notes_on_the_results": {"notes": ["By Löwdin's projections, Cl1's p orbital along the axis of Vzz holds 1.65 electrons, and the two across it 1.92 each on average; Cl3's p orbital along the axis of Vzz holds 1.66 electrons, and the two across it 1.92 each on average; Cl4's p orbital along the axis of Vzz holds 1.65 electrons, and the two across it 1.92 each on average. These counts move charge from anions to cations, so they compare only between sites with like neighbours, and to about 0.03 electron. In our tests such counts followed large changes of a gradient, but not always those of about 10%.", "The remaining notes are on the crystal's structure and ground state.", "Learned potentials relaxed some other structures of this formula and put them higher, and DFT didn't calculate them, so one may still be lower."]}, "run_times": {"this_property": ["r²SCAN+rVV10 single point with electric field gradients (20 atoms, 72 k-points): 21 s on 16 vCPUs (Intel Xeon).", "r²SCAN+rVV10 single point (20 atoms, 72 k-points): 31 s on 16 vCPUs (Intel Xeon).", "Together these used 14 vCPU-minutes."]}}